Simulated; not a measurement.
{"formula": "Ba2IrPdN", "space_group": "P4/mmm", "property": "Bader charges", "method": {"name": "r²SCAN+rVV10, with Bader's analysis of the density", "program": "our DFT code", "known_error": "In our tests on over 100 crystals, our DFT code's and VASP's mean charges of an element differed by 0.01 e in the median, and by about 0.3 e at most, in perchlorates, where our DFT code's match a calculation with all the electrons."}, "notes": ["A Bader charge is not an oxidation state: in a salt it's usually smaller, and in an alloy it also counts how the atoms share the space.", "Our own script averages the atoms' charges, and gives any maximum of the density on a bond between two like atoms of a non-metal or metalloid to those atoms.", "Electrons between the atoms, as in an electride, count as an atom's unless the density has a maximum there.", "The values leave out spin–orbit coupling."], "values": {"mean_charges_e": {"Ba": 1.27, "Ir": -0.18, "Pd": -1.1, "N": -1.27}, "mean_basin_volumes_Å3": {"Ba": 25.5, "Ir": 26.3, "Pd": 32.6, "N": 11.9}}, "structure": {"cell": {"a": 5.716, "c": 3.729}, "sites": [["Ba", "2e", 0, 0.5, 0.5], ["Ir", "1a", 0, 0, 0], ["Pd", "1c", 0.5, 0.5, 0], ["N", "1b", 0, 0, 0.5]], "relaxed_in": "r²SCAN+rVV10", "starting_structure": "a calculated one from the Alexandria database"}, "ground_state": {"method": "r²SCAN+rVV10", "program": "our DFT code", "energy_above_hull_meV_per_atom": 41, "magnetic_order": "none"}, "run_times": {"this_property": ["Our DFT code, r²SCAN+rVV10 single point with Bader charges (5 atoms, 700 k-points): 17 s on 4 vCPUs (AMD EPYC)."]}}